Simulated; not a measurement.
{"material": "amorphous SiO₂/largely crystalline HfO₂ with an oxide layer of 75% Al and 25% W", "family": "dipole layers between amorphous silica and largely crystalline hafnia", "design": {"dopant": "W", "codopant": "Al", "share": 75}, "added_cations_1e14_per_cm2": {"Al": 5.44, "W": 1.81}, "method": "Learned potentials made this structure. NEP89 quenched the two films, and PET-MAD relaxed them, and then, with every mass set to 25 u, melted the middle of the stack at 5000 K, held it at 3200 K for 4.5 ps, cooled it to 1400 K in 9 ps and then to 100 K, and relaxed it. r²SCAN at 500 eV (PAW, Γ point, dipole correction) then relaxed it for up to 12 steps, towards 0.12 eV/Å. Atoms tagged 0 stayed where the potentials put them, and those tagged 2 moved as one body. The undoped stacks' and crystalline oxides' values were calculated beforehand in the DFT code, with the same PAW files. A threshold shift is the vacuum step of a blank, which is the same stack with a layer of HfO₂, less this stack's.", "check_against_measurements": "This method missed its check: for six elements, differences between mean shifts were 0.32 V off, where 0.25 was allowed and predicting no change gives 0.44. That supports a large change's direction, and not its size. The other quantities are unchecked. Measured with Al alone, in other stacks: +40 mV for each 10¹⁴/cm² (Suarez-Segovia et al., IEEE Electron Device Letters), and +0.12 V for 0.56 nm of its oxide (Zheng et al., IEEE Transactions on Electron Devices, 2022). No measured shift was compared for W.", "limits": "There is no silicon channel, gate metal or fixed charge, and the layer was put at the interface by hand. The potentials have no explicit long-range electrostatics. PET-MAD's energies favour large dipoles more than r²SCAN's do, so it probably exaggerates differences between layers. The slab's free faces can set its gap. The melt's height is fixed by an assumed volume for each oxide, which the added thickness mostly repeats.", "note": "This is one small glass. Its step scatters from glass to glass by 0.6 to 1.2 V, depending on the layer, so only the mean of many is a prediction. A state's shares are as the DFT code divides it among the atoms, and another division would give other shares.", "zero_of_the_shifts": "The blank only adds HfO₂ to HfO₂, which should shift nothing, yet its vacuum step lies 0.26 ± 0.05 V from that of the stack with no layer, for an unknown cause. So the zero of these shifts is unsure by about that much, and those from the blank were mostly more negative than the measured ones.", "threshold_shift_of_all_cells_V": {"mean": 0.065, "standard_error": 0.077, "cells": 125, "mean_from_the_stack_with_no_layer": 0.329}, "r2SCAN": {"vacuum_step_hafnia_less_silica_eV": -0.655, "slab_gap_eV": 3.202, "highest_filled_state_shares": {"O": 0.96, "Si": 0.0, "Hf": 0.04, "W": 0.0, "Al": 0.0}, "lowest_empty_state_shares": {"O": 0.37, "Si": 0.0, "Hf": 0.03, "W": 0.58, "Al": 0.02}, "threshold_shift_V": -1.021, "largest_force_left_eV_per_angstrom": 0.111, "dopants": {"Al": {"effective_coordination_number": 4.24, "oxygen_bond_angstrom": 1.805, "share_of_its_oxygens_on_Si": 0.05, "share_of_its_oxygens_on_Hf": 0.84}, "W": {"effective_coordination_number": 4.09, "oxygen_bond_angstrom": 1.809, "share_of_its_oxygens_on_Si": 0.22, "share_of_its_oxygens_on_Hf": 0.33}}, "Si_O_Si_bridges": 41, "oxygens_on_one_Si": 13, "O_O_bonds": 0}, "structure_from_the_learned_potentials": {"cell_angstrom": [10.5, 10.5, 29.0], "elements": "O O O O Si O O Si Si Si O O Si O O O O Si Si O O O O O Si Si O Si O O O O O Si Si Si O Si Si Si Si O O O O O O Si O O O O O O O O O O Si Si Si O O Si O O Si O O O Si O O O Hf O O Hf O O O Hf O O Hf O Hf Hf O O O O Hf Hf Hf O O O Hf Hf O O O O O O O Hf Hf Hf Hf O O Hf Hf O O O O Hf O O Hf Hf O Hf O Hf O O O Hf O O O O O O Hf O O O O O O W O O O Al O W Al O O Al O Al O O Al O O O O O Al", "tags": "01001011111001110110111010011010100000000111001001101010000100000110111021211212122221222112111221122222221111111222111112112112121212122222121111111111111111111111111", "positions_angstrom": [[6.782, 2.084, 7.46], [8.762, 4.7, 12.718], [2.41, 1.189, 8.257], [6.141, 0.869, 5.22], [0.162, 7.915, 11.547], [6.708, 7.78, 6.488], [5.856, 5.378, 12.831], [9.503, 0.14, 11.775], [9.566, 6.437, 9.078], [2.729, 7.288, 13.032], [2.576, 9.409, 19.192], [4.824, 8.987, 5.341], [7.979, 6.825, 6.906], [5.022, 2.981, 11.83], [4.912, 5.448, 10.317], [10.458, 7.391, 10.018], [10.348, 5.186, 8.142], [2.255, 0.59, 9.74], [8.662, 4.392, 11.15], [9.706, 1.882, 7.862], [0.182, 9.536, 11.533], [8.84, 4.02, 15.29], [8.666, 5.643, 10.139], [5.014, 4.557, 7.657], [4.642, 2.087, 10.339], [10.426, 5.354, 6.526], [1.465, 5.712, 6.074], [0.438, 2.473, 11.617], [2.057, 9.5, 9.362], [2.702, 5.34, 8.352], [1.181, 1.52, 10.502], [10.083, 3.88, 5.97], [8.324, 9.991, 12.653], [9.359, 0.531, 8.697], [7.016, 2.098, 5.847], [4.957, 0.007, 5.948], [5.346, 5.989, 5.398], [6.513, 0.741, 8.317], [1.21, 9.049, 7.98], [5.143, 7.518, 6.008], [9.977, 2.309, 6.316], [7.107, 3.925, 10.917], [9.582, 7.5, 12.655], [1.395, 3.35, 12.545], [9.336, 6.486, 6.031], [7.905, 10.429, 8.335], [3.616, 0.871, 10.604], [2.366, 6.455, 7.225], [0.948, 1.643, 5.981], [2.378, 8.063, 14.43], [5.954, 1.353, 9.737], [7.331, 5.355, 7.096], [10.076, 1.447, 12.549], [8.602, 1.874, 5.507], [3.965, 3.307, 9.531], [1.222, 7.476, 7.77], [6.362, 3.542, 5.447], [3.753, 7.246, 6.871], [2.174, 0.802, 6.661], [5.738, 4.571, 11.465], [5.979, 4.816, 6.377], [10.334, 9.829, 8.256], [5.356, 10.391, 7.546], [4.13, 4.898, 8.973], [1.809, 9.721, 6.633], [1.619, 7.308, 11.893], [4.979, 2.382, 13.571], [3.577, 0.885, 5.84], [9.148, 0.705, 10.286], [3.738, 3.12, 14.185], [9.239, 5.163, 14.192], [8.545, 7.534, 8.226], [7.571, 5.561, 21.953], [0.704, 6.105, 18.117], [2.319, 6.68, 22.25], [10.392, 8.724, 18.857], [6.882, 2.006, 17.861], [9.321, 1.429, 22.251], [4.974, 9.021, 17.739], [7.569, 8.088, 21.761], [2.38, 7.058, 20.053], [4.069, 4.097, 23.35], [4.061, 2.84, 21.767], [5.82, 8.053, 23.713], [2.319, 1.432, 22.251], [4.7, 7.28, 15.699], [5.822, 6.679, 22.245], [4.069, 9.346, 23.348], [2.322, 5.246, 23.78], [2.06, 0.184, 13.485], [2.046, 8.098, 17.057], [0.566, 8.087, 21.764], [7.646, 8.245, 19.632], [8.463, 8.527, 14.01], [5.968, 5.669, 18.157], [5.823, 5.245, 23.774], [0.568, 2.838, 21.769], [5.878, 1.658, 20.133], [6.087, 6.242, 14.616], [5.821, 1.43, 22.25], [9.32, 2.802, 23.722], [2.317, 8.054, 23.719], [5.82, 10.494, 23.776], [2.321, 10.496, 23.778], [4.069, 0.315, 21.958], [7.569, 2.837, 21.766], [3.995, 1.251, 18.33], [9.279, 5.541, 18.632], [7.54, 2.927, 19.611], [0.371, 2.717, 19.652], [4.034, 2.859, 19.626], [9.125, 6.85, 20.135], [3.199, 5.815, 13.42], [0.57, 9.342, 23.349], [7.57, 9.342, 23.347], [9.321, 10.492, 23.778], [1.364, 3.189, 15.895], [7.923, 9.88, 18.422], [6.001, 6.874, 20.038], [7.351, 3.071, 16.13], [7.655, 6.877, 18.052], [7.571, 0.312, 21.96], [2.028, 4.264, 14.223], [4.328, 8.094, 19.519], [9.319, 8.051, 23.716], [5.923, 0.235, 18.415], [0.908, 1.307, 18.013], [7.572, 4.096, 23.346], [3.884, 8.438, 12.563], [9.319, 5.245, 23.776], [5.609, 4.118, 19.398], [0.571, 4.094, 23.353], [2.226, 1.656, 20.165], [5.819, 2.805, 23.718], [6.312, 2.58, 14.449], [0.571, 0.311, 21.958], [0.572, 5.56, 21.96], [2.319, 2.804, 23.723], [9.322, 6.678, 22.247], [4.061, 8.089, 21.764], [9.228, 1.658, 20.01], [4.069, 5.563, 21.959], [9.139, 9.32, 15.622], [9.014, 1.569, 16.411], [5.894, 9.414, 19.994], [3.568, 9.942, 13.662], [10.48, 3.732, 17.859], [9.865, 3.394, 10.776], [6.125, 4.907, 16.144], [2.374, 0.585, 18.711], [4.762, 0.796, 13.171], [1.365, 7.852, 18.698], [8.331, 10.4, 16.717], [4.241, 6.543, 18.219], [6.568, 10.388, 16.348], [2.946, 7.126, 15.888], [0.305, 5.406, 14.282], [1.631, 4.521, 17.309], [9.318, 4.162, 20.052], [7.781, 4.277, 17.994], [0.109, 2.279, 16.711], [2.519, 3.847, 18.73], [8.168, 6.394, 14.585], [6.512, 8.304, 14.552], [2.48, 5.452, 16.062], [4.043, 9.917, 15.378], [5.472, 8.988, 15.985]]}, "structure_after_r2SCAN": {"cell_angstrom": [10.5, 10.5, 29.0], "elements": "O O O O Si O O Si Si Si O O Si O O O O Si Si O O O O O Si Si O Si O O O O O Si Si Si O Si Si Si Si O O O O O O Si O O O O O O O O O O Si Si Si O O Si O O Si O O O Si O O O Hf O O Hf O O O Hf O O Hf O Hf Hf O O O O Hf Hf Hf O O O Hf Hf O O O O O O O Hf Hf Hf Hf O O Hf Hf O O O O Hf O O Hf Hf O Hf O Hf O O O Hf O O O O O O Hf O O O O O O W O O O Al O W Al O O Al O Al O O Al O O O O O Al", "tags": "01001011111001110110111010011010100000000111001001101010000100000110111021211212122221222112111221122222221111111222111112112112121212122222121111111111111111111111111", "positions_angstrom": [[6.782, 2.084, 7.46], [8.789, 4.587, 12.627], [2.41, 1.189, 8.257], [6.141, 0.869, 5.22], [0.25, 7.918, 11.476], [6.708, 7.78, 6.488], [5.976, 5.323, 12.711], [9.556, 0.13, 11.762], [9.575, 6.446, 9.066], [2.863, 7.23, 12.829], [2.584, 9.314, 18.917], [4.824, 8.987, 5.341], [7.979, 6.825, 6.906], [5.062, 2.964, 11.744], [4.947, 5.451, 10.274], [10.473, 7.427, 9.954], [10.348, 5.186, 8.142], [2.262, 0.557, 9.72], [8.685, 4.342, 11.053], [9.706, 1.882, 7.862], [0.246, 9.54, 11.5], [8.957, 3.935, 15.175], [8.688, 5.66, 10.137], [5.014, 4.557, 7.657], [4.627, 2.077, 10.299], [10.426, 5.354, 6.526], [1.465, 5.712, 6.074], [0.455, 2.462, 11.516], [2.087, 9.473, 9.34], [2.702, 5.34, 8.352], [1.153, 1.468, 10.424], [10.083, 3.88, 5.97], [8.398, 9.961, 12.639], [9.359, 0.531, 8.697], [7.016, 2.098, 5.847], [4.957, 0.007, 5.948], [5.346, 5.989, 5.398], [6.513, 0.741, 8.317], [1.21, 9.049, 7.98], [5.143, 7.518, 6.008], [9.977, 2.309, 6.316], [7.14, 3.867, 10.767], [9.697, 7.443, 12.576], [1.481, 3.341, 12.352], [9.336, 6.486, 6.031], [7.905, 10.429, 8.335], [3.606, 0.864, 10.59], [2.366, 6.455, 7.225], [0.948, 1.643, 5.981], [2.52, 7.977, 14.235], [5.942, 1.338, 9.726], [7.331, 5.355, 7.096], [10.122, 1.464, 12.503], [8.602, 1.874, 5.507], [3.952, 3.302, 9.505], [1.222, 7.476, 7.77], [6.362, 3.542, 5.447], [3.753, 7.246, 6.871], [2.174, 0.802, 6.661], [5.798, 4.527, 11.359], [5.979, 4.816, 6.377], [10.334, 9.829, 8.256], [5.356, 10.391, 7.546], [4.13, 4.898, 8.973], [1.809, 9.721, 6.633], [1.721, 7.31, 11.723], [5.052, 2.319, 13.437], [3.577, 0.885, 5.84], [9.142, 0.682, 10.284], [3.812, 3.03, 14.08], [9.328, 5.079, 14.07], [8.545, 7.534, 8.226], [7.572, 5.437, 21.678], [0.717, 6.014, 17.852], [2.32, 6.556, 21.975], [10.388, 8.644, 18.58], [6.914, 1.902, 17.622], [9.322, 1.305, 21.976], [5.01, 8.926, 17.496], [7.57, 7.963, 21.486], [2.373, 6.958, 19.784], [4.07, 3.973, 23.075], [4.062, 2.716, 21.492], [5.821, 7.929, 23.438], [2.32, 1.308, 21.976], [4.783, 7.207, 15.488], [5.822, 6.555, 21.97], [4.07, 9.222, 23.073], [2.323, 5.122, 23.504], [2.146, 0.105, 13.336], [2.019, 8.028, 16.789], [0.568, 7.963, 21.488], [7.642, 8.127, 19.373], [8.572, 8.443, 13.926], [5.948, 5.569, 17.926], [5.824, 5.121, 23.498], [0.569, 2.714, 21.494], [5.883, 1.55, 19.868], [6.2, 6.171, 14.473], [5.822, 1.305, 21.974], [9.322, 2.678, 23.446], [2.318, 7.93, 23.444], [5.821, 10.369, 23.501], [2.322, 10.371, 23.502], [4.07, 0.19, 21.682], [7.57, 2.713, 21.49], [4.012, 1.147, 18.061], [9.291, 5.432, 18.363], [7.56, 2.821, 19.366], [0.384, 2.602, 19.384], [4.036, 2.744, 19.367], [9.133, 6.742, 19.857], [3.299, 5.734, 13.164], [0.571, 9.218, 23.073], [7.572, 9.218, 23.071], [9.322, 10.368, 23.503], [1.414, 3.127, 15.658], [7.941, 9.793, 18.232], [5.989, 6.757, 19.767], [7.418, 2.98, 15.939], [7.64, 6.78, 17.781], [7.572, 0.188, 21.684], [2.131, 4.224, 14.037], [4.32, 8.001, 19.26], [9.32, 7.926, 23.441], [5.937, 0.132, 18.185], [0.935, 1.221, 17.725], [7.573, 3.971, 23.071], [4.0, 8.388, 12.352], [9.32, 5.12, 23.5], [5.603, 4.002, 19.133], [0.572, 3.97, 23.077], [2.234, 1.528, 19.888], [5.82, 2.681, 23.442], [6.424, 2.525, 14.234], [0.572, 0.187, 21.683], [0.573, 5.435, 21.684], [2.32, 2.68, 23.448], [9.323, 6.554, 21.971], [4.062, 7.965, 21.488], [9.238, 1.548, 19.73], [4.07, 5.439, 21.683], [9.257, 9.223, 15.528], [9.05, 1.484, 16.195], [5.884, 9.307, 19.76], [3.667, 9.877, 13.473], [10.504, 3.646, 17.608], [9.888, 3.36, 10.649], [6.155, 4.797, 15.936], [2.389, 0.487, 18.414], [4.855, 0.745, 13.002], [1.357, 7.765, 18.437], [8.395, 10.323, 16.554], [4.222, 6.462, 17.936], [6.646, 10.296, 16.134], [3.038, 7.055, 15.728], [0.391, 5.337, 14.113], [1.66, 4.443, 17.073], [9.343, 4.062, 19.795], [7.787, 4.181, 17.774], [0.141, 2.217, 16.442], [2.53, 3.754, 18.494], [8.276, 6.312, 14.483], [6.614, 8.228, 14.376], [2.556, 5.382, 15.859], [4.132, 9.864, 15.184], [5.557, 8.908, 15.765]]}, "run_times": ["melt and quench of 2 cells with the learned potential PET-MAD, 64 runs (167 atoms): 2,477 to 5,431 s each on 4 vCPUs (AMD EPYC, Intel Xeon).", "r²SCAN relaxation, 128 runs (167 atoms): 90 to 1,024 s each on 16 vCPUs (AMD EPYC, Intel Xeon).", "HSE06 single point, 4 runs (167 atoms): 403 to 511 s each on 16 vCPUs (AMD EPYC)."]}